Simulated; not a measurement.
{"formula": "Pd8Sn2B", "space_group": "Immm", "property": "orbital make-up of the electronic states", "method": {"name": "r²SCAN, with Löwdin's projections of the states", "program": "our DFT code", "known_error": "In our tests on 61 crystals, our DFT code and VASP agreed within 0.05 eV on a centre and 1 point on a share nine times in ten, but another choice of orbitals often changes a share by 10 to 60% of itself, and typically moves a centre by 0.1 eV, or by 0.3 for an early metal's d and 0.7 for a metal's p."}, "notes": ["Our DFT code projects the states on free atoms' orbitals, made orthogonal by Löwdin's method, and our own script averages over energy, so counts and shares are approximate.", "A shell's centre is the mean energy of the middle 80% of its filled states, over all its element's atoms, and its marks are the means around their 10% and 90% points. Its count includes its share of the bonds, so a formally empty shell has one too.", "Energies are from the Fermi level, and states are counted down to −12 eV, or −17 for Sn 5s, Sn 5p and B 2p. A shell may have gaps between its marks, so its centre is a mean and needn't be a level. Weight in a distant band can pull a mark far out, and the centre too.", "Densities of states are of both spins, and are converged to about 5%, except beside narrow peaks and in dips. Those at the Fermi level are averaged over about 0.1 eV, so beside a steep edge they take in its tail.", "The rest of the states lies in shells that aren't named, such as most elements' outer s, or in no orbital, as between the atoms. Most metals' empty p shells aren't projected on, so their neighbours' counts and shares take in part of that weight.", "These states are calculated without spin–orbit coupling, which would split Sn 5p."], "values": {"filled_shells": {"Pd 4d": {"electrons_per_atom": 9.3, "centre_eV": -2.97, "lower_mark_eV": -5.1, "upper_mark_eV": -1.1}, "Sn 5s": {"electrons_per_atom": 1.3, "centre_eV": -8.13, "lower_mark_eV": -9.6, "upper_mark_eV": -2.0}, "Sn 5p": {"electrons_per_atom": 2.5, "centre_eV": -4.04, "lower_mark_eV": -5.9, "upper_mark_eV": -0.8}, "B 2p": {"electrons_per_atom": 2.2, "centre_eV": -4.37, "lower_mark_eV": -5.9, "upper_mark_eV": -0.8}}, "states_at_the_fermi_level_per_eV_per_atom": 0.35, "mean_states_per_eV_per_atom_in_ranges_from_the_fermi_level": {"−1.5 to 0 eV": 0.87, "−0.3 to 0 eV": 0.35, "0 to 0.3 eV": 0.38, "0 to 1.5 eV": 0.3}, "shares_at_the_fermi_level_percent": {"Pd 4d": 49, "Sn 5p": 21, "B 2p": 9, "Sn 5s": 5, "the rest": 16}, "states_at_the_fermi_level_per_eV_per_atom_of_its_element": {"Pd 4d": 0.24, "Sn 5s": 0.088, "Sn 5p": 0.4, "B 2p": 0.36}}, "structure": {"cell": {"a": 4.565, "b": 5.629, "c": 13.05}, "sites": [["Pd", "4g", 0, 0.2433, 0], ["Pd", "4i", 0, 0, 0.1933], ["Pd", "8l", 0, 0.252, 0.381], ["Sn", "4j", 0.5, 0, 0.3184], ["B", "2b", 0, 0.5, 0.5]], "relaxed_in": "r²SCAN", "starting_structure": "a calculated one from the Alexandria database"}, "ground_state": {"method": "r²SCAN", "program": "our DFT code", "energy_above_hull_meV_per_atom": 77, "magnetic_order": "none"}, "notes_on_the_results": {"notes": ["Within 1.5 eV of the Fermi level the density of states, per eV and atom and averaged over about 0.1 eV, is highest (1.43) at −1.20 eV. Within 1.5 eV of the Fermi level it is lowest (0.22) at +1.40 eV."]}, "run_times": {"this_property": ["Our DFT code, r²SCAN single point with density of states (11 atoms, 8×8×8 k-mesh, 15×15×15 k-mesh for the density of states): 77 s on 16 vCPUs (Intel Xeon)."]}}